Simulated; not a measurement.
{"formula": "NaNi(SO4)F", "space_group": "C2/c", "property": "magnetic ground state among collinear orders", "method": {"name": "r²SCAN+U (U = 2.4 eV on Ni)", "program": "dft", "known_error": "On oxides and halides with a U in our tests, it told rightly whether a magnet has a net moment or is an antiferromagnet in 158 of 184, missed measured ordered moments by 0.3 μB on average, and gave an order to 10 of 11 that really have none. Its competing phases and elements may have used one too. Put on one zero, their energies agreed within 0.13 meV per atom in nine of ten, but about one magnetic run in fifty ended in another state."}, "notes": ["The moments are spins alone, and a site's is that within a sphere whose radius is about 0.4 of its atom's shortest bond.", "In our tests on oxides of divalent Mn or Ni, the gap in r²SCAN with a U was mostly too narrow, by up to 1.8 eV."], "caution": "Some of these results are doubtful; see the notes after them.", "structure": {"cell": {"a": 6.593, "b": 8.536, "c": 7.094, "beta": 114.74}, "sites": [["Na", "4e", 0, 0.3365, 0.25], ["Ni", "4a", 0, 0, 0], ["S", "4e", 0, 0.6824, 0.25], ["O", "8f", 0.1068, 0.2186, 0.6447], ["O", "8f", 0.1682, 0.4206, 0.906], ["F", "4e", 0, 0.0864, 0.25]], "relaxed_in": "r²SCAN+U (U = 2.4 eV on Ni)", "starting_structure": "a calculated one from the Materials Cloud three-dimensional crystals database, as copied in the data set Massive Atomic Diversity"}, "values": {"magnetic_order": "antiferromagnetic", "kind_of_order_is_decided_in_this_method": true, "net_moment_μB_per_formula_unit": 0.0, "site_moments_μB": {"Ni": [1.72, -1.72]}, "list_of_orders": [{"order": "the ground state's order (spins opposed in all of the Ni–Ni pairs at 3.55 Å and all at 5.39 Å)", "energy_meV_per_magnetic_atom": -9.7}, {"order": "spins opposed in all of the Ni–Ni pairs at 3.55 Å and half at 5.39 Å", "energy_meV_per_magnetic_atom": -9.0}, {"order": "spins opposed in all of the Ni–Ni pairs at 3.55 Å and none at 5.39 Å", "energy_meV_per_magnetic_atom": -8.0}, {"order": "spins opposed in half of the Ni–Ni pairs at 3.55 Å and all at 5.39 Å", "energy_meV_per_magnetic_atom": -5.1}, {"order": "parallel spins", "energy_meV_per_magnetic_atom": 0}]}, "ground_state": {"method": "r²SCAN+U", "program": "dft", "energy_above_hull_meV_per_atom": 0}, "notes_on_the_results": {"notes": ["By their coarse meshes of k-points, the list's energies can be several meV off.", "Spins are opposed in all of the Ni–Ni pairs at 3.55 Å. The spins form alternating (1 0 −1) layers, 2.9 Å apart.", "This is the lowest state found from ten collinear starts. The list's distances and energies, per Ni, are from rougher runs with fewer k-points, on the structure relaxed from parallel spins. With the full k-points, and relaxed only where that promised a gain, this state lies 9.7 meV per Ni below parallel spins. Relaxing this order promised next to no gain, so its structure is the one to which the parallel start relaxed. The list leaves out further states, from −4.5 up."]}}